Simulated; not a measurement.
{"formula": "EuMgCdAs2", "space_group": "P3m1", "property": "optical response and colour of a metal", "method": {"name": "r²SCAN", "program": "dft", "known_error": "In our tests on 21 metals, its reflectance near 633 nm missed the measured one by 4 percentage points in the median, but by 19 to 28 in copper, TiN and AuAl₂, and in an earlier test by 38 in VN."}, "notes": ["The spectrum is that of independent particles, without local fields or spin–orbit coupling. The free electrons' damping isn't calculated, but taken as 0.1 eV. The transitions between bands are smeared by 0.1 eV, and their lifetimes, which would smooth peaks and dips, are left out.", "A reflectance is a flat surface's at normal incidence, and the colour is that of its mirror reflection in daylight. They and ε are means over polarisations. The film is free-standing and has that mean ε, and the sunlight is AM1.5G. The sphere is far smaller than the wavelength, and a value for a range is a mean over photon energy.", "These are the figures of the magnetic order that is given, and can change much with that order. The plasma energy and colour can be far off if the moments are false. r²SCAN misplaces the f levels of Eu, so the transitions from or to them are unreliable.", "The remaining notes are on the crystal's structure and ground state.", "r²SCAN can make the volume of a compound of divalent Eu 5% too small.", "r²SCAN can choose the wrong magnetic order in a metal."], "caution": "Some of these results are doubtful; see the notes after them.", "structure": {"cell": {"a": 4.423, "c": 7.267}, "sites": [["Eu", "1a", 0, 0, 0], ["Mg", "1b", "1/3", "2/3", 0.372], ["Cd", "1c", "2/3", "1/3", 0.6345], ["As", "1b", "1/3", "2/3", 0.7532], ["As", "1c", "2/3", "1/3", 0.2537]], "relaxed_in": "r²SCAN", "starting_structure": "a calculated one from the Open Quantum Materials Database"}, "values": {"unscreened_plasma_energy_of_free_electrons_eV": null, "polarisation_of_plasmon_and_onset": "none, as they are those of the mean ε", "lowest_plasmon_eV": null, "interband_onset_eV": null, "reflectance_percent": {"450 nm": 40, "550 nm": 33, "633 nm": 30, "650 nm": 30}, "permittivity_at_633_nm": {"ε1": 11, "ε2": 3.0}, "interband_ε2": {"0.5 eV": 7.8, "0.75 eV": 5.2, "1 eV": 4.5, "1.25 eV": 3.3, "1.5 eV": 3.1, "2 eV": 2.9, "3 eV": 11, "5 eV": 12}, "colour_CIELAB": {"L*": 64, "a*": -1, "b*": -8, "C*": 8}, "sunlight_absorbed_by_an_opaque_piece_percent": 68, "daylight_through_a_10_nm_film_percent": 55, "width_of_hyperbolic_range_eV": 0.0, "absorption_of_a_small_sphere_in_water_um2_per_um3": {"400 to 700 nm": 4.7, "700 to 1350 nm": 2.4}, "mean_interband_ε2_from_800_to_2500_nm": 4.5}, "ground_state": {"method": "r²SCAN", "program": "dft", "energy_above_hull_meV_per_atom": 0, "magnetic_order": "ferromagnetic", "kind_of_order_is_decided_in_this_method": false}, "notes_on_the_results": {"notes": ["In this method it is a semimetal, whose few free carriers depend on how the Fermi level is smeared. Their plasma energy comes out about 0.3 eV (0.4 across c and 0.2 along c), which is too rough to count as a value, and the plasmon gets none either.", "Up to 8 eV, the mean ε₂ of the transitions between bands has local peaks of 7.8 at 0.5 eV and 15 at 3.5 eV. It is already over 1 at 0.3 eV, the lowest energy that is looked at, so no onset is given.", "The absorption of a small sphere of it in water has no strong, clear peak between 0.5 and 5 eV, but rises to 40 μm² per μm³ by 5 eV. The sphere's plasmon needs ε₁ near −3.5 and a small ε₂.", "From 4.95 eV to 5.01 eV, ε₁ is negative for one polarisation and positive for another. But to count as hyperbolic it has to be larger in size than ε₂ in both, and no such range is 0.05 eV wide. Within that stretch it comes nearest at 4.99 eV, where ε is 0.32 + 12i across c and −0.31 + 13i along c.", "The remaining notes are on the crystal's structure and ground state.", "The magnetic order is undecided, since the lowest states are too close to rank with confidence.", "r²SCAN puts europium's filled 4f states too high, which often closes a gap, and then makes its magnetic order unreliable. In that functional the crystal's electrons nearly fill whole bands, so the real one may well be a semiconductor."]}, "run_times": {"this_property": ["r²SCAN single point with independent-particle optics (5 atoms, 900 k-points, 450-point k-mesh for the optics, 89 bands, k·p interpolation between the k-points, spin-polarised): 86 s on 4 vCPUs (AMD EPYC)."]}}